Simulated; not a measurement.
{"formula": "NaBi2PaS6", "space_group": "R3", "property": "orbital make-up of the electronic states", "method": {"name": "r²SCAN+rVV10, with Löwdin's projections of the states", "program": "our DFT code", "known_error": "In our tests on 61 crystals, our DFT code and VASP agreed within 0.05 eV on a centre and 1 point on a share nine times in ten, but another choice of orbitals often changes a share by 10 to 60% of itself, and typically moves a centre by 0.1 eV, or by 0.3 for an early metal's d and 0.7 for a metal's p."}, "notes": ["Our DFT code projects the states on free atoms' orbitals, made orthogonal by Löwdin's method, and our own script averages over energy, so counts and shares are approximate.", "A shell's centre is the mean energy of the middle 80% of its filled states, over all its element's atoms, and its marks are the means around their 10% and 90% points. Its count includes its share of the bonds, so a formally empty shell has one too.", "Energies are from the valence-band top, and states are counted down to −12 eV, or −17 for Bi 6s, Bi 6p, Pa 6d and S 3p. A shell may have gaps between its marks, so its centre is a mean and needn't be a level. Weight in a distant band can pull a mark far out, and the centre too.", "In reality the 5f states of Pa are much changed by spin–orbit coupling and by correlation, which are left out, so their figures are only a rough guide.", "The shares of the highest filled and the lowest empty state are means over any states that are degenerate with them. Those within 0.3 eV can differ, since a flatter band nearby can outweigh that state.", "The rest of the states lies in shells that aren't named, such as most elements' outer s, or in no orbital, as between the atoms. Most metals' empty p shells aren't projected on, so their neighbours' counts and shares take in part of that weight.", "The d shell of Pa is wide enough to take in part of the neighbours' states, so its weight in the filled states can be too high.", "These states are calculated without spin–orbit coupling, which would split Bi 6p.", "The remaining notes are on the crystal's structure and ground state.", "Few compounds of Pa have been made, so a missing competing phase is likelier than usual.", "Without spin–orbit coupling, the gap in r²SCAN+rVV10 of a compound of Pb, Bi or Po can be far wider than the real one, as it is in PbTe and Bi₂Te₃.", "With spin–orbit coupling a gap in r²SCAN+rVV10 is usually too narrow, so it needn't be nearer the real one than the gap without."], "values": {"filled_shells": {"Bi 6s": {"electrons_per_atom": 1.9, "centre_eV": -9.81, "lower_mark_eV": -13.0, "upper_mark_eV": -2.5}, "Bi 6p": {"electrons_per_atom": 2.1, "centre_eV": null, "lower_mark_eV": null, "upper_mark_eV": -1.9}, "Pa 6d": {"electrons_per_atom": 2.7, "centre_eV": null, "lower_mark_eV": null, "upper_mark_eV": -1.2}, "Pa 5f": {"electrons_per_atom": 1.7, "centre_eV": -1.24, "lower_mark_eV": -3.7, "upper_mark_eV": -0.5}, "S 3p": {"electrons_per_atom": 4.6, "centre_eV": -1.9, "lower_mark_eV": -3.8, "upper_mark_eV": -0.6}}, "shares_within_0.3_eV_of_the_valence_band_top_percent": {"S 3p": 74, "Bi 6s": 9, "Pa 5f": 9, "Pa 6d": 3, "Bi 6p": 1, "the rest": 3}, "shares_within_0.3_eV_of_the_conduction_band_bottom_percent": {"Pa 5f": 84, "Bi 6p": 9, "S 3p": 4, "Pa 6d": 1, "the rest": 2}, "shares_of_the_highest_filled_state_percent": {"S 3p": 64, "Bi 6s": 15, "Pa 5f": 14, "Pa 6d": 5, "Bi 6p": 1, "the rest": 2}, "shares_of_the_lowest_empty_state_percent": {"Pa 5f": 85, "Bi 6p": 8, "S 3p": 4, "Pa 6d": 1, "the rest": 2}}, "structure": {"cell": {"a": 6.997, "c": 18.564}, "sites": [["Na", "3a", 0, 0, 0], ["Bi", "3a", 0, 0, 0.2009], ["Bi", "3a", 0, 0, 0.707], ["Pa", "3a", 0, 0, 0.5097], ["S", "9b", 0.0067, 0.3671, 0.7707], ["S", "9b", 0.0417, 0.6683, 0.2683]], "relaxed_in": "r²SCAN+rVV10", "starting_structure": "a calculated one from the Alexandria database"}, "ground_state": {"method": "r²SCAN+rVV10", "program": "our DFT code", "energy_above_hull_meV_per_atom": 41, "magnetic_order": "none"}, "notes_on_the_results": {"notes": ["Part of Bi 6p lies far down, among the s bands, which pull its lower mark down to −11.5 eV, and can pull its centre too, which comes out at −4.20 eV, so neither is given as a value.", "Part of Pa 6d lies far down, among the s bands, which pull its lower mark down to −12.2 eV, and can pull its centre too, which comes out at −4.47 eV, so neither is given as a value."]}, "run_times": {"this_property": ["Our DFT code, r²SCAN+rVV10 single point with density of states (10 atoms, 5×5×5 k-mesh, 10×10×10 k-mesh for the density of states): 49 s on 16 vCPUs (Intel Xeon)."]}}